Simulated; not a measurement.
{"formula": "SrFe2Ga9", "space_group": "P6/mmm", "property": "altermagnetism and spin splitting", "method": {"name": "r²SCAN", "program": "dft", "known_error": "Its classing of a given order agreed with a second analysis for all 137 antiferromagnets in our tests, so it is as sure as the calculated order and structure."}, "notes": ["The remaining notes are on the crystal's structure and ground state.", "r²SCAN puts the magnetic metals Cr, Fe and Co too low in energy beside many of their compounds, so one that has been made can seem unstable, most of all where that element is among its competing phases.", "r²SCAN can give a metal moments that are too large, or that the real one lacks, and can choose the wrong order."], "structure": {"cell": {"a": 7.976, "c": 3.759}, "sites": [["Sr", "1a", 0, 0, 0], ["Fe", "2c", "1/3", "2/3", 0], ["Ga", "3f", 0.5, 0, 0], ["Ga", "6m", 0.2062, 0.4124, 0.5]], "relaxed_in": "r²SCAN", "starting_structure": "a calculated one from the Alexandria database"}, "values": {"is_altermagnet": false, "largest_spin_moment_within_a_sphere_μB": 1.27}, "ground_state": {"method": "r²SCAN", "program": "dft", "energy_above_hull_meV_per_atom": 53, "magnetic_order": "antiferromagnetic"}, "notes_on_the_results": {"notes": ["In the calculated order, spins are parallel out to 3.76 Å, and opposed in all of the Fe–Fe pairs at 4.60 Å and in all at 5.94 Å. The real crystal's pattern can be another.", "It isn't an altermagnet, since an inversion takes one spin's atoms to the other's, which makes the two spins' bands the same at every k-point. None of the orders that were searched is one."]}}